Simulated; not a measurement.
{"series": "Wet etching by HF, with 3 further water molecules: Ge–GeH₃, with OH or F on the centre", "what_changes": "the number of F groups on the centre", "about": "These values are gathered from the members' own records, and the series may have further members that aren't given here. A pair of members is compared in the methods that have both. The methods disagree on it if two put it in opposite orders, each by more than any stated margin, and it's otherwise too close to tell if one is within that margin. Signs are counted likewise. A percentage is null where the mean size is within the margin. Agreement between methods doesn't show that they're right.", "quantities": [{"quantity": "the free-energy barrier at 25 °C, in kJ/mol, as the largest rise from the separate reactants, their complex or an intermediate", "methods_and_checks": ["Each cluster is a free molecule, whose name gives the bond that breaks after a dash, or as atoms 1 and 2 of its SMILES, and one step's rate isn't a film's etch rate. The functionals' values are def2-TZVPD single points by PySCF 2.15.1, in SMD water unless another continuum is named, on B3LYP-D4's structures, which a learned potential proposed, and with B3LYP-D4's vibrations. Any CCSD(T) is Psi4 1.11's DLPNO, with MP2's correction to the basis limit and ωB97M-V's solvation. The separate reactants are the cluster alone, and the etchant with its waters, each at 1 mol/L but for water, which is pure. Every method's barrier is along the path whose top is the lowest found by ωB97M-V, though it may start from a minimum beside that path, and every method's highest free energy is on that same path, which needn't be the lowest by the other methods. These calculations missed their check against measurements. ωB97M-V's barriers are 13 kJ/mol (17%) off on average for molecules in water, and order 49 of 53 clearly different pairs rightly, but its differences are about as far off as the measured ones are large. Against films' etch rates it's 27 kJ/mol (30%) off for Si, Ge and their compounds, and 44 (54%) too low for metals' oxides. It orders only 24 of 35 clear pairs of films rightly, and wrongly makes nitride faster than silica in dilute HF, and Ge slower than Si in H₂O₂."], "members": [{"member": "Ge(OH)₃–GeH₃", "note": "Associative.", "ωB97M-V": 155.8, "PBE0-D3(BJ)": 151.9, "r²SCAN-D4": 145.8, "LC-ωPBE-D3(BJ)": 171.1, "ωB97M-V in C-PCM": 162.5}, {"member": "Ge(OH)₂F–GeH₃", "note": "Associative. Its record lists a doubt.", "ωB97M-V": 175.3, "PBE0-D3(BJ)": 170.7, "r²SCAN-D4": 162.8, "LC-ωPBE-D3(BJ)": 190.1, "ωB97M-V in C-PCM": 177.2}, {"member": "Ge(OH)F₂–GeH₃", "note": "Associative.", "ωB97M-V": 199.2, "PBE0-D3(BJ)": 195.6, "r²SCAN-D4": 172.5, "LC-ωPBE-D3(BJ)": 202.3, "ωB97M-V in C-PCM": 201.5}, {"member": "GeF₃–GeH₃", "note": "Associative.", "ωB97M-V": 185.6, "PBE0-D3(BJ)": 185.2, "r²SCAN-D4": 154.5, "LC-ωPBE-D3(BJ)": 188.3, "ωB97M-V in C-PCM": 184.4}], "agreement": {"margin": 4.0, "all methods": {"on_each_member's_sign": {"agree": 4, "disagree": 0}, "on_each_pair's_order": {"agree": 5, "disagree": 1}}, "PBE0-D3(BJ) against ωB97M-V": {"on_each_member's_sign": {"agree": 4, "disagree": 0}, "on_each_pair's_order": {"agree": 6, "disagree": 0}, "mean_difference": -3.13, "mean_absolute_difference_as_percent_of_the_mean_size": 1.7, "mean_absolute_difference_in_changes_between_members_as_percent_of_their_mean_size": 9.2}, "r²SCAN-D4 against ωB97M-V": {"on_each_member's_sign": {"agree": 4, "disagree": 0}, "on_each_pair's_order": {"agree": 5, "disagree": 1}, "mean_difference": -20.1, "mean_absolute_difference_as_percent_of_the_mean_size": 11.2, "mean_absolute_difference_in_changes_between_members_as_percent_of_their_mean_size": 55.2}, "LC-ωPBE-D3(BJ) against ωB97M-V": {"on_each_member's_sign": {"agree": 4, "disagree": 0}, "on_each_pair's_order": {"agree": 5, "disagree": 0, "too_close_to_tell": 1}, "mean_difference": 8.98, "mean_absolute_difference_as_percent_of_the_mean_size": 5.0, "mean_absolute_difference_in_changes_between_members_as_percent_of_their_mean_size": 35.2}, "ωB97M-V in C-PCM against ωB97M-V": {"on_each_member's_sign": {"agree": 4, "disagree": 0}, "on_each_pair's_order": {"agree": 6, "disagree": 0}, "mean_difference": 2.42, "mean_absolute_difference_as_percent_of_the_mean_size": 1.7, "mean_absolute_difference_in_changes_between_members_as_percent_of_their_mean_size": 17.2}}}, {"quantity": "the path's highest free energy above the separate reactants at 25 °C, in kJ/mol", "methods_and_checks": ["Each cluster is a free molecule, whose name gives the bond that breaks after a dash, or as atoms 1 and 2 of its SMILES, and one step's rate isn't a film's etch rate. The functionals' values are def2-TZVPD single points by PySCF 2.15.1, in SMD water unless another continuum is named, on B3LYP-D4's structures, which a learned potential proposed, and with B3LYP-D4's vibrations. Any CCSD(T) is Psi4 1.11's DLPNO, with MP2's correction to the basis limit and ωB97M-V's solvation. The separate reactants are the cluster alone, and the etchant with its waters, each at 1 mol/L but for water, which is pure. Every method's barrier is along the path whose top is the lowest found by ωB97M-V, though it may start from a minimum beside that path, and every method's highest free energy is on that same path, which needn't be the lowest by the other methods. These calculations missed their check against measurements. ωB97M-V's barriers are 13 kJ/mol (17%) off on average for molecules in water, and order 49 of 53 clearly different pairs rightly, but its differences are about as far off as the measured ones are large. Against films' etch rates it's 27 kJ/mol (30%) off for Si, Ge and their compounds, and 44 (54%) too low for metals' oxides. It orders only 24 of 35 clear pairs of films rightly, and wrongly makes nitride faster than silica in dilute HF, and Ge slower than Si in H₂O₂."], "members": [{"member": "Ge(OH)₃–GeH₃", "ωB97M-V": 155.8, "PBE0-D3(BJ)": 151.9, "r²SCAN-D4": 145.8, "LC-ωPBE-D3(BJ)": 171.1, "ωB97M-V in C-PCM": 162.5}, {"member": "Ge(OH)₂F–GeH₃", "ωB97M-V": 175.3, "PBE0-D3(BJ)": 170.7, "r²SCAN-D4": 162.8, "LC-ωPBE-D3(BJ)": 190.1, "ωB97M-V in C-PCM": 177.2}, {"member": "Ge(OH)F₂–GeH₃", "ωB97M-V": 199.2, "PBE0-D3(BJ)": 195.6, "r²SCAN-D4": 172.5, "LC-ωPBE-D3(BJ)": 202.3, "ωB97M-V in C-PCM": 201.5}, {"member": "GeF₃–GeH₃", "ωB97M-V": 185.6, "PBE0-D3(BJ)": 185.2, "r²SCAN-D4": 154.5, "LC-ωPBE-D3(BJ)": 188.3, "ωB97M-V in C-PCM": 184.4}], "agreement": {"margin": 4.0, "all methods": {"on_each_member's_sign": {"agree": 4, "disagree": 0}, "on_each_pair's_order": {"agree": 5, "disagree": 1}}, "PBE0-D3(BJ) against ωB97M-V": {"on_each_member's_sign": {"agree": 4, "disagree": 0}, "on_each_pair's_order": {"agree": 6, "disagree": 0}, "mean_difference": -3.13, "mean_absolute_difference_as_percent_of_the_mean_size": 1.7, "mean_absolute_difference_in_changes_between_members_as_percent_of_their_mean_size": 9.2}, "r²SCAN-D4 against ωB97M-V": {"on_each_member's_sign": {"agree": 4, "disagree": 0}, "on_each_pair's_order": {"agree": 5, "disagree": 1}, "mean_difference": -20.1, "mean_absolute_difference_as_percent_of_the_mean_size": 11.2, "mean_absolute_difference_in_changes_between_members_as_percent_of_their_mean_size": 55.2}, "LC-ωPBE-D3(BJ) against ωB97M-V": {"on_each_member's_sign": {"agree": 4, "disagree": 0}, "on_each_pair's_order": {"agree": 5, "disagree": 0, "too_close_to_tell": 1}, "mean_difference": 8.98, "mean_absolute_difference_as_percent_of_the_mean_size": 5.0, "mean_absolute_difference_in_changes_between_members_as_percent_of_their_mean_size": 35.2}, "ωB97M-V in C-PCM against ωB97M-V": {"on_each_member's_sign": {"agree": 4, "disagree": 0}, "on_each_pair's_order": {"agree": 6, "disagree": 0}, "mean_difference": 2.42, "mean_absolute_difference_as_percent_of_the_mean_size": 1.7, "mean_absolute_difference_in_changes_between_members_as_percent_of_their_mean_size": 17.2}}}, {"quantity": "the free energy of the whole reaction with the neutral reagent, between separate molecules with no explicit water at 25 °C, in kJ/mol", "methods_and_checks": ["Each cluster is a free molecule, whose name gives the bond that breaks after a dash, or as atoms 1 and 2 of its SMILES, and one step's rate isn't a film's etch rate. The functionals' values are def2-TZVPD single points by PySCF 2.15.1, in SMD water unless another continuum is named, on B3LYP-D4's structures, which a learned potential proposed, and with B3LYP-D4's vibrations. Any CCSD(T) is Psi4 1.11's DLPNO, with MP2's correction to the basis limit and ωB97M-V's solvation. The separate reactants are the cluster alone, and the etchant with its waters, each at 1 mol/L but for water, which is pure.", "Against eight measured equilibria, ωB97M-V's net reactions are 28 kJ/mol (109%) too favourable for the four in which HF replaces a borate's OH, and 6 (47%) off on average for the rest.", "Against the NBS tables (Wagman et al., J. Phys. Chem. Ref. Data 11, Suppl. 2, 1982), ωB97M-V in SMD hydrates a lone HF 14 kJ/mol (43%) too weakly, and a water 4 kJ/mol (16%) too strongly, which by itself makes the side with HF too high."], "members": [{"member": "Ge(OH)₃–GeH₃", "ωB97M-V": -31.4, "PBE0-D3(BJ)": -20.1, "r²SCAN-D4": -33.6, "LC-ωPBE-D3(BJ)": -30.4, "CCSD(T)": -25.2, "ωB97M-V in C-PCM": -37.9}, {"member": "Ge(OH)₂F–GeH₃", "ωB97M-V": -14.1, "PBE0-D3(BJ)": -4.3, "r²SCAN-D4": -18.3, "LC-ωPBE-D3(BJ)": -13.7, "CCSD(T)": -9.3, "ωB97M-V in C-PCM": -21.0}, {"member": "Ge(OH)F₂–GeH₃", "ωB97M-V": 10.1, "PBE0-D3(BJ)": 18.7, "r²SCAN-D4": 3.8, "LC-ωPBE-D3(BJ)": 9.7, "CCSD(T)": 13.0, "ωB97M-V in C-PCM": 2.4}, {"member": "GeF₃–GeH₃", "ωB97M-V": 34.7, "PBE0-D3(BJ)": 41.8, "r²SCAN-D4": 25.8, "LC-ωPBE-D3(BJ)": 32.8, "CCSD(T)": 35.5, "ωB97M-V in C-PCM": 25.0}], "agreement": {"margin": 4.0, "all methods": {"on_each_member's_sign": {"agree": 3, "disagree": 0, "too_close_to_tell": 1}, "on_each_pair's_order": {"agree": 6, "disagree": 0}}, "PBE0-D3(BJ) against ωB97M-V": {"on_each_member's_sign": {"agree": 4, "disagree": 0}, "on_each_pair's_order": {"agree": 6, "disagree": 0}, "mean_difference": 9.2, "mean_absolute_difference_as_percent_of_the_mean_size": 40.8, "mean_absolute_difference_in_changes_between_members_as_percent_of_their_mean_size": 6.2}, "r²SCAN-D4 against ωB97M-V": {"on_each_member's_sign": {"agree": 3, "disagree": 0, "too_close_to_tell": 1}, "on_each_pair's_order": {"agree": 6, "disagree": 0}, "mean_difference": -5.4, "mean_absolute_difference_as_percent_of_the_mean_size": 23.9, "mean_absolute_difference_in_changes_between_members_as_percent_of_their_mean_size": 10.0}, "LC-ωPBE-D3(BJ) against ωB97M-V": {"on_each_member's_sign": {"agree": 4, "disagree": 0}, "on_each_pair's_order": {"agree": 6, "disagree": 0}, "mean_difference": -0.225, "mean_absolute_difference_as_percent_of_the_mean_size": 4.1, "mean_absolute_difference_in_changes_between_members_as_percent_of_their_mean_size": 4.3}, "CCSD(T) against ωB97M-V": {"on_each_member's_sign": {"agree": 4, "disagree": 0}, "on_each_pair's_order": {"agree": 6, "disagree": 0}, "mean_difference": 3.67, "mean_absolute_difference_as_percent_of_the_mean_size": 16.3, "mean_absolute_difference_in_changes_between_members_as_percent_of_their_mean_size": 8.1}, "ωB97M-V in C-PCM against ωB97M-V": {"on_each_member's_sign": {"agree": 3, "disagree": 0, "too_close_to_tell": 1}, "on_each_pair's_order": {"agree": 6, "disagree": 0}, "mean_difference": -7.7, "mean_absolute_difference_as_percent_of_the_mean_size": 34.1, "mean_absolute_difference_in_changes_between_members_as_percent_of_their_mean_size": 4.7}}}]}